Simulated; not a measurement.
{"formula": "BiSn3Te6", "space_group": "P2_1/m", "property": "orbital make-up of the electronic states", "method": {"name": "r²SCAN+rVV10, with Löwdin's projections of the states", "program": "our DFT code", "known_error": "In our tests on 61 crystals, our DFT code and VASP agreed within 0.05 eV on a centre and 1 point on a share nine times in ten, but another choice of orbitals often changes a share by 10 to 60% of itself, and typically moves a centre by 0.1 eV, or by 0.3 for an early metal's d and 0.7 for a metal's p."}, "notes": ["Our DFT code projects the states on free atoms' orbitals, made orthogonal by Löwdin's method, and our own script averages over energy, so counts and shares are approximate.", "A shell's centre is the mean energy of the middle 80% of its filled states, over all its element's atoms, and its marks are the means around their 10% and 90% points. Its count includes its share of the bonds, so a formally empty shell has one too.", "Energies are from the Fermi level, and states are counted down to −17 eV. A shell may have gaps between its marks, so its centre is a mean and needn't be a level. Weight in a distant band can pull a mark far out, and the centre too.", "Densities of states are of both spins, and are converged to about 5%, except beside narrow peaks and in dips. Those at the Fermi level are averaged over about 0.1 eV, so beside a steep edge they take in its tail.", "The rest of the states lies in shells that aren't named, such as most elements' outer s, or in no orbital, as between the atoms.", "These states are calculated without spin–orbit coupling, which would split Bi 6p, Sn 5p and Te 5p."], "values": {"filled_shells": {"Bi 6s": {"electrons_per_atom": 2.0, "centre_eV": -10.97, "lower_mark_eV": -13.1, "upper_mark_eV": -4.9}, "Bi 6p": {"electrons_per_atom": 2.6, "centre_eV": null, "lower_mark_eV": null, "upper_mark_eV": -1.8}, "Sn 5s": {"electrons_per_atom": 1.7, "centre_eV": -6.85, "lower_mark_eV": -10.9, "upper_mark_eV": -1.5}, "Sn 5p": {"electrons_per_atom": 2.1, "centre_eV": null, "lower_mark_eV": null, "upper_mark_eV": -1.6}, "Te 5s": {"electrons_per_atom": 1.8, "centre_eV": -11.06, "lower_mark_eV": -12.4, "upper_mark_eV": -6.9}, "Te 5p": {"electrons_per_atom": 4.3, "centre_eV": -2.5, "lower_mark_eV": -5.6, "upper_mark_eV": -0.8}}, "states_at_the_fermi_level_per_eV_per_atom": 0.24, "mean_states_per_eV_per_atom_in_ranges_from_the_fermi_level": {"−1.5 to 0 eV": 0.6, "−0.3 to 0 eV": 0.23, "0 to 0.3 eV": 0.27, "0 to 1.5 eV": 0.22}, "shares_at_the_fermi_level_percent": {"Te 5p": 65, "Sn 5s": 21, "Sn 5p": 6, "Bi 6p": 3, "Te 5s": 1, "Bi 6s": 1, "the rest": 3}, "states_at_the_fermi_level_per_eV_per_atom_of_its_element": {"Bi 6s": 0.028, "Bi 6p": 0.072, "Sn 5s": 0.17, "Sn 5p": 0.048, "Te 5s": 0.006, "Te 5p": 0.26}}, "structure": {"cell": {"a": 10.53, "b": 4.24, "c": 15.308, "beta": 92.93}, "sites": [["Bi", "2e", 0.1514, 0.25, 0.425], ["Sn", "2e", 0.3773, 0.25, 0.9176], ["Sn", "2e", 0.6237, 0.25, 0.7389], ["Sn", "2e", 0.8901, 0.25, 0.2264], ["Te", "2e", 0.0796, 0.25, 0.6228], ["Te", "2e", 0.0993, 0.25, 0.9084], ["Te", "2e", 0.1834, 0.25, 0.2258], ["Te", "2e", 0.6027, 0.25, 0.2307], ["Te", "2e", 0.6438, 0.25, 0.547], ["Te", "2e", 0.6571, 0.25, 0.95]], "relaxed_in": "r²SCAN+rVV10", "starting_structure": "a calculated one from the Alexandria database"}, "ground_state": {"method": "r²SCAN+rVV10", "program": "our DFT code", "energy_above_hull_meV_per_atom": 44, "magnetic_order": "none"}, "notes_on_the_results": {"notes": ["Part of Bi 6p lies far down, among the s bands, which pull its lower mark down to −9.3 eV, and can pull its centre too, which comes out at −3.79 eV, so neither is given as a value.", "Part of Sn 5p lies far down, among the s bands, which pull its lower mark down to −11.5 eV, and can pull its centre too, which comes out at −4.29 eV, so neither is given as a value.", "Within 1.5 eV of the Fermi level the density of states, per eV and atom and averaged over about 0.1 eV, is highest (1.00) at −1.25 eV. Within 1.5 eV of the Fermi level it is lowest (0.018) at +1.05 eV."]}, "run_times": {"this_property": ["Our DFT code, r²SCAN+rVV10 single point with density of states (20 atoms, 108 k-points, 560-point k-mesh for the density of states): 85 s on 16 vCPUs (AMD EPYC)."]}}